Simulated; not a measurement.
{"formula": "Ca2ZnF6", "space_group": "P2_1/c", "property": "effective masses", "method": {"name": "r²SCAN without spin–orbit coupling or phonons, as the bare bands' conductivity masses, averaged over each edge's carriers at 300 K", "program": "The DFT code and BoltzTraP2 26.3.1", "known_error": "We have no test on bands as narrow as its holes', whose masses depend strongly on the functional, and whose real carriers often hop as small polarons, while in our tests the electrons' masses of 12 semiconductors were 8% off HSE06's."}, "notes": ["A carrier's mass is the harmonic mean over directions.", "The distance to the next band is the least at one k-point, among the states within 0.1 eV of the edge.", "A density-of-states mass gives the effective density of states at 300 K, and can lie under the conductivity mass where a band isn't parabolic.", "Values are capped at 50 mₑ. A heavier mass is only rough, and the interpolation's noise can make it far too light.", "Coordinates of k are in the reciprocal axes of the conventional cell.", "The remaining notes are on the crystal's structure and ground state.", "The gap of a halide in r²SCAN is typically 25 to 35% too narrow, by our tests."], "structure": {"cell": {"a": 5.456, "b": 5.793, "c": 8.961, "beta": 119.14}, "sites": [["Ca", "4e", 0.3095, 0.0907, 0.767], ["Zn", "2a", 0, 0, 0], ["F", "4e", 0.0593, 0.083, 0.2282], ["F", "4e", 0.2621, 0.7176, 0.0989], ["F", "4e", 0.355, 0.1728, 0.0538]], "relaxed_in": "r²SCAN", "starting_structure": "a calculated one from the Alexandria database"}, "values": {"electron_mass_mₑ": 0.59, "electron_masses_by_direction_mₑ": {"at 14° from c": 0.57, "at 14° from the normal to the bc plane": 0.59, "along b": 0.61}, "electron_density_of_states_mass_mₑ": 0.59, "effective_density_of_conduction_states_at_300_K_per_cm3": 1.1e+19, "conduction_bottom_at": "Γ", "distance_to_the_next_conduction_band_eV": 2.0, "hole_mass_mₑ": "over 50", "hole_masses_by_direction_mₑ": {"normal to the ab plane": 31, "along a": "over 50", "along b": "over 50"}, "hole_density_of_states_mass_mₑ": 37, "effective_density_of_valence_states_at_300_K_per_cm3": 5.6e+21, "valence_top_at": "zone-boundary point k = (0.5, 0.5, −0.5)", "distance_to_the_next_valence_band_eV": 0.0}, "ground_state": {"method": "r²SCAN", "program": "dft", "energy_above_hull_meV_per_atom": 76, "magnetic_order": "none"}, "notes_on_the_results": {"notes": ["Holes, whose edge lies at the zone-boundary point k = (0.5, 0.5, −0.5): 30.9 mₑ normal to the ab plane, 59 along a and 430 along b, with a harmonic mean of 58. Their density-of-states mass, with all bands and valleys, is 36.9 mₑ. Two bands meet at the edge, to within 5 meV."]}, "run_times": {"this_property": ["r²SCAN single point with band energies, 5 runs (18 atoms, 36 k-points): from 11 s (bands at 67 k-points) to 31 s (bands at 320 k-points) on 16 vCPUs (AMD EPYC), summing to 86 s.", "BoltzTraP2, band interpolation and Boltzmann transport (18 atoms, 5 bands, 247 irreducible k-points): 7 s on 4 vCPUs (AMD EPYC).", "Together these used 23 vCPU-minutes."]}}